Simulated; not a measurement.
{"formula": "MgZr6Zn", "space_group": "P4/mmm", "property": "optical response and colour of a metal", "method": {"name": "r²SCAN", "program": "dft", "known_error": "In our tests on 21 metals, its reflectance near 633 nm missed the measured one by 4 percentage points in the median, but by 19 to 28 in copper, TiN and AuAl₂, and in an earlier test by 38 in VN."}, "notes": ["The spectrum is that of independent particles, without local fields or spin–orbit coupling. The free electrons' damping isn't calculated, but taken as 0.1 eV. The transitions between bands are smeared by 0.1 eV, and their lifetimes, which would smooth peaks and dips, are left out.", "A reflectance is a flat surface's at normal incidence, and the colour is that of its mirror reflection in daylight. They and ε are means over polarisations. The film is free-standing and has that mean ε, and the sunlight is AM1.5G. The sphere is far smaller than the wavelength, and a value for a range is a mean over photon energy. The dip is the lowest clear local minimum from 390 to 750 nm, and its place is only rough.", "The lowest plasmon is taken as the first energy at which ε₁ rises through zero with an ε₂ under 2, or under 5 if that zero is sharp. The strongest peak of energy loss can lie far higher. Over 8 eV ε₁ often grazes zero, so the plasmon can be many eV wide, and another zero could have counted. Its energy hasn't been tested against measurement."], "structure": {"cell": {"a": 4.412, "c": 8.827}, "sites": [["Mg", "1a", 0, 0, 0], ["Zr", "1c", 0.5, 0.5, 0], ["Zr", "1d", 0.5, 0.5, 0.5], ["Zr", "4i", 0, 0.5, 0.2579], ["Zn", "1b", 0, 0, 0.5]], "relaxed_in": "r²SCAN", "starting_structure": "a calculated one from the Alexandria database"}, "values": {"unscreened_plasma_energy_of_free_electrons_eV": 2.93, "polarisation_of_plasmon_and_onset": "none, as they are those of the mean ε", "lowest_plasmon_eV": 15.97, "interband_onset_eV": null, "reflectance_percent": {"450 nm": 51, "550 nm": 57, "633 nm": 62, "650 nm": 63}, "permittivity_at_633_nm": {"ε1": -7.1, "ε2": 21}, "dip_in_reflectance": {"wavelength_nm": 420, "reflectance_percent": 49}, "interband_ε2": {"0.5 eV": 77, "0.75 eV": 61, "1 eV": 55, "1.25 eV": 44, "1.5 eV": 31, "2 eV": 21, "3 eV": 16, "5 eV": 5.5}, "plasmonic_quality_−ε1/ε2_at_633_nm": 0.33, "colour_CIELAB": {"L*": 80, "a*": 2, "b*": 6, "C*": 6}, "sunlight_absorbed_by_an_opaque_piece_percent": 37, "daylight_through_a_10_nm_film_percent": 24, "width_of_hyperbolic_range_eV": 0.0, "absorption_of_a_small_sphere_in_water_um2_per_um3": {"400 to 700 nm": 15, "700 to 1350 nm": 4.0}, "mean_interband_ε2_from_800_to_2500_nm": 52}, "ground_state": {"method": "r²SCAN", "program": "dft", "energy_above_hull_meV_per_atom": 53, "magnetic_order": "none"}, "notes_on_the_results": {"notes": ["The mean ε₁ first rises through zero at 0.66 eV, but with an ε₂ of 65 that is too damped to count as a plasmon. The lowest zero that is sharp, or has little loss, is the plasmon at 15.97 eV.", "Up to 8 eV, the mean ε₂ of the transitions between bands has local peaks of 19 at 3.2 eV and 6.2 at 7.3 eV. It is already over 1 at 0.3 eV, the lowest energy that is looked at, so no onset is given. A clear window, in which it stays under 1 just above the plasmon, is looked for only where the plasmon lies under 5 eV.", "The absorption of a small sphere of it in water has no strong, clear peak between 0.5 and 5 eV, but rises to 96 μm² per μm³ by 5 eV. The sphere's plasmon needs ε₁ near −3.5 and a small ε₂.", "From 6.76 eV to 6.85 eV, ε₁ is negative for one polarisation and positive for another. But to count as hyperbolic it has to be larger in size than ε₂ in both, and no such range is 0.05 eV wide. Within that stretch it comes nearest at 6.78 eV, where ε is −0.15 + 5.8i across c and 0.09 + 5.2i along c."]}, "run_times": {"this_property": ["r²SCAN single point with independent-particle optics (8 atoms, 384 k-points, 192-point k-mesh for the optics, 128 bands, k·p interpolation between the k-points): 49 s on 4 vCPUs (AMD EPYC)."]}}